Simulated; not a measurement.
{"formula": "AuSn2", "space_group": "Pbca", "property": "dilute substitutional solute", "of": {"solute": "Si"}, "method": {"name": "r²SCAN supercell, relaxed in a fixed cell and corrected for its strain", "program": "dft", "known_error": "In pure non-magnetic metals, plain r²SCAN missed 22 measured heats of solution by 0.13 eV on average and up to 0.5, 32 changes of volume by 0.6 Å³ and up to 3.8, with transition metals' the worst, and 18 bindings with a vacancy by 0.07 eV and up to 0.2, and all three heats at saturation were 0.3 to 0.7 eV too high; no compound was checked."}, "notes": ["One atom of Si took the place of one of Sn or Au in a supercell of 48 atoms that repeats every 9.9 Å, and the atoms were relaxed in the fixed cell. Each of three unlike sites was calculated.", "An element's sites are numbered in the order in which the structure lists them.", "The values leave out spin–orbit coupling.", "The remaining notes are on the crystal's structure and ground state.", "r²SCAN puts grey tin, the reference for Sn, about 0.1 eV per atom too far below white tin, the metal (against the real difference in Mehl et al., arXiv:2010.07168). So a metal's formation energy can be about 0.1 eV too high for each Sn atom, as our fit to measured intermetallics also finds, with a wide scatter. That changes its energy above the hull only where elemental Sn is a competing phase."], "values": {"replaces": "Sn", "site": ["Sn", "8c", 0.1452, 0.259, 0.412], "heat_of_solution_from_its_element_eV": 0.61, "chemical_potential_of_the_replaced_atom_for_that_heat_from_its_element_eV": 0.0, "heat_of_solution_at_saturation_eV": 0.61, "change_of_volume_Å3_per_solute_atom": -10.2}, "structure": {"cell": {"a": 6.95, "b": 7.069, "c": 12.042}, "sites": [["Au", "8c", 0.0105, 0.1179, 0.1188], ["Sn", "8c", 0.1283, 0.0179, 0.6732], ["Sn", "8c", 0.1452, 0.259, 0.412]], "relaxed_in": "r²SCAN", "starting_structure": "a measured one from the Crystallography Open Database"}, "ground_state": {"method": "r²SCAN", "program": "dft", "energy_above_hull_meV_per_atom": 8, "magnetic_order": "none"}, "notes_on_the_results": {"notes": ["Its heat of solution on Sn2 is 0.61 eV, counted from Si (space group Fd-3m). That is for the growth of the host that favours the solute most, with a chemical potential, counted from the element at 0 K, of 0.00 eV for Sn, in equilibrium with elemental Sn. The heat would be 0.67 eV on Sn1 and 1.20 eV on Au, in the growth that favours each. None of the compounds of Si that were calculated would form first in that growth, so the heat at saturation is the same. The higher the heat at saturation, the less dissolves.", "With the Si on Sn2, relaxing moves the nearest atoms: 3 Au by 0.10 to 0.27 Å inwards; 2 Sn by 0.01 to 0.28 Å inwards. The Si ends 0.13 Å off the site, and as nearest neighbours has 3 Au at 2.54 to 2.57 Å and 2 Sn at 2.72 to 3.24 Å. By the cell's stress and the host's bulk modulus, each atom of Si would shrink the crystal by 10.2 Å³, or 41% of a mean atom's volume. For the fixed cell's strain, 0.01 eV has been taken off its energy there. This state has no moments, and no run started with one on the solute.", "On Sn1 the Si would change the volume by −9.7 Å³, and has 3 Au at 2.53 to 2.60 Å and 2 Sn at 2.72 to 3.23 Å. On Au it would change the volume by +3.1 Å³, and has 6 Sn at 2.73 to 2.91 Å.", "No site between the atoms was calculated. Each cell was relaxed again after the Si had been pushed 0.3 Å off its place, so that no symmetry could hold it. That gained no more than 0.02 eV. A lower form may still have been missed. Zero-point motion and the entropy of vibrations are left out."]}, "run_times": {"this_property": ["Choice of a supercell: 2 s on 16 vCPUs (AMD EPYC).", "r²SCAN single point, 9 runs: from 42 s (24 atoms, 288 k-points) to 10 min (48 atoms, 144 k-points) on 16 vCPUs, summing to 35 min.", "r²SCAN relaxation in a fixed cell, 9 runs (48 atoms, 16 k-points): from 43 s (5 steps) to 3.4 min (6 steps) on 16 vCPUs, summing to 16 min.", "Together these used 14 vCPU-hours.", "Its runs, timed or not, include those on the perfect crystal, but not any shared ones behind its elements' energies and its competing phases."]}}